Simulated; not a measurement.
{"material": "amorphous Al₆₁Sr₂₅Ti₁₄ oxide", "nominal_atomic_percent": {"Al": 24.95, "O": 59.1, "Sr": 10.22, "Ti": 5.73}, "how_its_cells_were_made": "The learned potential PET-MAD-S 1.6 cooled 6 melts of about 100 atoms (starting temperature 2900 to 3800 K) at 64 to 84 K/ps, with its pressure corrected to DFT's, to 45% of their starting temperature, and then to 300 K in a few ps. VASP, in r²SCAN+rVV10 without spin, then relaxed each glass's atoms and volume at 0 K. Springs kept the hot anions from pairing. So fast a quench leaves more disorder than a real glass has, and the composition may really crystallise or unmix.", "cell": "Number 1 of 6. One cell's values scatter about the glass's.", "atoms_in_the_cell": {"Al": 24, "O": 58, "Sr": 10, "Ti": 6}, "structure": {"method": "A learned potential's quench, last relaxed in r²SCAN+rVV10 by our DFT code.", "cubic_cell_side_angstrom": 11.087, "positions_angstrom": {"Al": [[2.49, 0.4, 2.01], [0.51, 7.39, 1.72], [5.44, 7.23, 10.66], [5.44, 4.12, 9.5], [0.95, 0.42, 10.24], [0.25, 8.86, 8.11], [8.95, 0.64, 4.19], [3.15, 0.54, 8.07], [4.92, 10.32, 3.6], [3.65, 6.49, 2.08], [0.05, 2.11, 3.51], [10.4, 6.45, 9.83], [3.07, 2.34, 10.87], [8.67, 3.66, 3.55], [11.05, 10.71, 1.78], [0.2, 3.42, 10.02], [3.52, 8.32, 8.03], [6.12, 4.23, 2.04], [6.31, 8.55, 1.59], [1.2, 3.67, 5.72], [4.44, 3.11, 6.86], [6.16, 2.13, 4.4], [9.01, 10.37, 6.85], [7.04, 6.43, 3.92]], "O": [[7.43, 4.85, 3.12], [0.09, 6.54, 3.18], [0.09, 9.06, 2.3], [4.6, 5.03, 1.85], [5.56, 0.54, 4.56], [4.19, 7.19, 6.86], [10.06, 7.78, 8.68], [0.3, 5.05, 9.38], [9.19, 0.95, 7.43], [8.21, 6.76, 5.19], [2.99, 6.27, 3.77], [8.76, 5.88, 10.19], [0.44, 10.04, 9.42], [5.83, 3.14, 5.77], [5.63, 2.77, 2.88], [9.8, 2.79, 2.49], [3.39, 1.7, 1.41], [1.72, 0.67, 7.03], [4.64, 2.95, 10.5], [7.3, 7.7, 2.73], [4.81, 7.6, 1.26], [5.43, 6.26, 4.47], [8.36, 10.44, 5.2], [10.75, 7.56, 5.54], [4.19, 7.72, 9.55], [2.28, 8.18, 5.15], [6.8, 8.38, 10.95], [10.54, 0.54, 0.28], [7.94, 0.8, 0.13], [4.51, 4.36, 8.09], [7.86, 9.53, 7.86], [5.83, 10.14, 2.12], [7.23, 3.54, 0.85], [4.47, 1.49, 7.5], [0.92, 0.8, 2.76], [9.16, 5.4, 7.35], [3.79, 10.0, 7.87], [1.79, 7.97, 8.21], [10.73, 9.98, 6.86], [0.23, 1.78, 9.18], [3.23, 10.59, 3.26], [0.05, 2.96, 6.84], [0.87, 5.4, 5.88], [10.49, 1.15, 4.85], [6.02, 5.63, 10.24], [9.52, 4.3, 4.89], [1.57, 3.16, 11.01], [4.99, 8.99, 4.76], [9.38, 0.13, 2.52], [9.62, 3.17, 10.72], [1.63, 10.68, 0.71], [1.18, 3.25, 4.05], [7.94, 2.13, 4.25], [7.14, 3.6, 9.05], [10.93, 7.38, 0.12], [2.91, 3.58, 6.1], [2.19, 7.04, 1.35], [2.68, 0.92, 9.76]], "Sr": [[5.75, 1.26, 0.9], [3.45, 3.72, 3.55], [1.42, 10.4, 5.01], [9.28, 8.56, 3.82], [2.19, 8.61, 10.69], [7.64, 7.06, 8.12], [2.37, 5.49, 7.99], [8.88, 9.68, 10.17], [5.86, 10.56, 6.69], [8.29, 3.16, 6.87]], "Ti": [[9.78, 5.89, 5.81], [11.07, 1.27, 7.39], [1.16, 6.81, 4.65], [8.06, 4.27, 10.46], [9.22, 1.67, 0.86], [4.13, 7.41, 5.06]]}}, "density": {"method": "The volume that VASP's r²SCAN+rVV10 gave after the learned potential's quench.", "known_error": "It was 4% from the measured density (root mean square) in 45 oxide glasses and dense films.", "g_per_cm3": 3.34}, "thermal_conductivity": {"method": "Calculated by the harmonic theory of Allen and Feldman, in r²SCAN+rVV10 without spin, by our plane-wave PAW DFT code. That relaxed the cell's atoms again at its volume, to 0.003 eV/Å, and found its force constants by perturbation theory, at 500 eV and Γ. They were interpolated to 4×4×4 wavevectors, with the long-ranged forces of the Born charges. A mode's diffusivity sums its couplings to the others by the heat flux, and we gave that sum's delta function a Gaussian's standard deviation of 1.3 meV, which is four spacings of the lower half of the modes. The modes have Bose–Einstein statistics, and the structure is frozen at every temperature. Anharmonicity, the long free paths of sound waves, any electrons' heat and a film's interfaces are left out.", "known_error": "It usually reads low, and it failed its check on films. For about 55 bulk oxide glasses at room temperature, it gave a median 0.8 of the measured value, and 0.65 to 1.1 for eight in ten. About a quarter of those were measured as diffusivities, which we multiplied by our own heat capacities. For 19 oxide and nitride films the median was 0.8 too, but that range was 0.5 to 1.6, and it predicted the changes between one laboratory's films no better than assuming none. In–Zn and In–Ga–Zn oxides read 0.45 to 0.75, and no oxide of Hf or Zr could be checked. Other temperatures are nearly unchecked, and the cold values can be much lower still, as Si₃N₄'s was at 100 K.", "cautions": ["Some of these results are doubtful; see the notes after them."], "at_300_k_w_per_m_k": 0.885, "along_x_y_and_z_at_300_k_w_per_m_k": [0.906, 0.894, 0.856], "by_temperature_w_per_m_k": {"100 K": 0.432, "150 K": 0.606, "200 K": 0.73, "250 K": 0.82, "300 K": 0.885, "400 K": 0.97, "500 K": 1.02, "600 K": 1.05}, "notes_on_the_results": {"cautions": ["In this cell, some interpolated modes away from Γ are imaginary, and are left out."]}}, "dielectric_response": {"method": "Perturbation theory in r²SCAN+rVV10 by our DFT code, on a shifted 2×2×2 mesh, with the ions' part from the harmonic modes at Γ. One soft mode can dominate that part in a cell.", "known_error": "These weren't themselves checked against measurements. In 356 oxide cells both constants were a median 2% above those of a method in VASP, whose static constant erred by about 25% against measured oxides. That one was 1.6 to 1.8 times too high for five of nine films with much La or Zr, and only 0.4 to 0.6 of the four highest measured constants, those of Nb₂O₅, SrTa₂O₆, LaLuO₃ and a bismuth borate.", "electronic_dielectric_constant": 2.94, "static_dielectric_constant": 11.6, "mean_born_charges_e": {"Al": 2.63, "O": -1.91, "Sr": 2.46, "Ti": 3.84}}, "run_times": ["r²SCAN+rVV10 relaxation, perturbation theory with a field and Allen–Feldman sums in our DFT code (98 atoms): 459 s on 16 vCPUs (AMD EPYC)."]}